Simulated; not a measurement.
{"material": "Cu(111) on ZrO₂(111) (baddeleyite structure)", "family": "metal films on oxides and halides", "design": {"metal": "Cu(111)", "substrate": "ZrO2(111)"}, "interface": "Cu(111) on ZrO₂(111) (baddeleyite structure)", "metal_structure": "fcc", "model": "A clean film on a clean face, at 0 K. It is strained to a common cell with at least six of its atoms to a layer, and never to a smaller one or a multiple of that, even where the two lattices match, so it usually meets the face at many different sites. The work of adhesion is the work to part them, or twice the metal's surface energy if that is less. The contact angle follows from it by the Young–Dupré equation.", "method": "r²SCAN+rVV10 with PAW at 450 eV, in the DFT code. The learned potential PET-MAD searched for the face's reconstruction and the film's placing, and DFT relaxed the lowest that it found, with the ceramic's lower half held and the film's outer layers rigid. There is no dipole correction. Each material's crystal and surface energy, and an insulator's band edges, were calculated once beforehand, and aren't among this design's timed runs.", "check_against_measurements": {"summary": "The work of adhesion was compared with published wetting, mostly read at second hand (Harding 1970, Ogino 1973, Li 1992, Gladkikh 2015, and others). Nearly all is of liquid drops, whose works were divided by 0.78, the median ratio of the liquids' measured tensions to the calculated surface energies. On 46 pairs, changes were 0.73 J/m² off, against 0.84 for predicting none, but changes of substrate alone were no better than predicting none, and Fe, Co and Ni on silica came out about 1 J/m² too low. So the least change is supported only for a change of metal. A single contact angle, fitted to all pairs, does better, at 0.60. Pairs that reacted in the laboratory were left out, though some are allowed here, such as Ti on MgO. The angle was not scored, and the height and the barrier are unchecked. Three pairs that were found later, on Y₂O₃ and BaTiO₃, were missed by 0.4 to 0.6 J/m², and leave those figures nearly as they are. Only 16 of the listed crystals were compared, so the rest are unchecked, as are films of Sb, Bi and compounds.", "properties": {"work of adhesion": {"bar": "missed, with an error in a change of 0.73 J/m² where at most 0.45 was allowed, and 73% of signs right where 80% were needed", "least_change_taken_as_resolved": "0.8 J/m²"}}, "failed": {"a work of adhesion's change between two substrates": "an error in a change of 0.68 J/m², against a bar of 0.45 and 0.60 for predicting no change"}}, "work_of_adhesion_J_per_m2": 0.99, "work_to_part_J_per_m2": 0.99, "work_to_part_before_sides_relax_J_per_m2": 1.27, "work_to_part_by_PET_MAD_J_per_m2": 0.68, "given_back_as_sides_relax_J_per_m2": {"film": 0.1, "ceramic": 0.17}, "contact_angle_degrees": 118, "metal_surface_energy_J_per_m2": 1.85, "ceramic_surface_energy_mean_of_both_faces_J_per_m2": 1.57, "first_layer_above_highest_ceramic_atom_angstrom": 1.61, "first_layer_to_nearest_ceramic_atom": {"Cu–O": {"least_angstrom": 2.07, "mean_angstrom": 2.45, "film_atoms": 9, "film_atoms_near_the_least": 6, "near_means_within_angstrom": 0.35}, "Cu–Zr": {"least_angstrom": 2.9, "mean_angstrom": 3.16, "film_atoms": 9, "film_atoms_near_the_least": 7, "near_means_within_angstrom": 0.35}}, "in_the_top_angstrom_of_a_cell_of_the_bare_face": "4 O and 1 Zr", "area_angstrom2": 49.4, "film_principal_strains": [0.0513, -0.0487], "angle_as_laid_between_film_shortest_in_plane_bond_and_face_shortest_repeat_degrees": 0.0, "k_mesh": [4, 4, 1], "electron_barrier_with_HSE06_edges_eV": 1.35, "ceramic_HSE06_gap_on_its_mesh_eV": 5.23, "barrier_range_over_the_middle_atoms_eV": 0.82, "barrier_definition": "The bulk's HSE06 conduction edge, lined up on the electrostatic potential at the slab's middle atoms, less the slab's r²SCAN+rVV10 Fermi level. The range is the span of those atoms' line-ups. That span is between single sites of a thin, relaxed slab, and isn't the mean's error. In 173 test designs the innermost atoms alone moved the mean by at most about 0.25 eV.", "bulk_HSE06_and_r2SCAN_edges_seconds_on_16_CPUs": 103, "crystals": ["ZrO₂ is indexed in P21/c, with a = 5.131 Å, b = 5.232 Å, c = 5.290 Å, β = 99.2°, as DFT relaxed it."], "structure_relaxed_by_PET_MAD": {"cell_angstrom": [[7.328, 0.0, 0.0], [-3.144, 6.743, 0.0], [0.0, 0.0, 26.778]], "elements": ["O", "O", "O", "O", "Zr", "Zr", "Zr", "Zr", "O", "O", "O", "O", "O", "O", "O", "O", "Zr", "Zr", "Zr", "Zr", "O", "O", "O", "O", "O", "O", "O", "O", "Zr", "Zr", "Zr", "Zr", "O", "O", "O", "O", "Cu", "Cu", "Cu", "Cu", "Cu", "Cu", "Cu", "Cu", "Cu", "Cu", "Cu", "Cu", "Cu", "Cu", "Cu", "Cu", "Cu", "Cu", "Cu", "Cu", "Cu", "Cu", "Cu", "Cu", "Cu", "Cu", "Cu", "Cu", "Cu", "Cu", "Cu", "Cu", "Cu", "Cu", "Cu", "Cu"], "positions_angstrom": [[3.321, 3.567, 5.5], [-1.075, 2.902, 5.769], [1.007, 5.459, 5.839], [-2.502, 6.27, 6.024], [2.987, 5.273, 6.437], [-0.751, 4.881, 6.503], [4.346, 2.312, 6.693], [0.361, 1.599, 6.773], [5.783, 0.697, 7.093], [2.43, 1.574, 7.156], [4.626, 4.116, 7.619], [0.308, 3.471, 7.751], [-0.534, 5.826, 8.326], [2.45, 5.175, 8.499], [0.43, 0.945, 8.73], [4.364, 1.859, 8.908], [2.452, 0.882, 9.282], [5.877, 0.402, 9.359], [0.571, 4.445, 9.516], [4.021, 3.964, 9.625], [2.137, 2.991, 10.0], [-1.3, 3.93, 10.198], [0.863, 6.407, 10.39], [3.814, 5.753, 10.59], [6.205, 1.388, 11.151], [1.877, 0.769, 11.34], [4.04, 3.22, 11.737], [0.688, 4.155, 11.826], [-1.244, 3.192, 12.184], [2.148, 2.645, 12.202], [4.113, 6.707, 12.388], [0.293, 6.256, 12.417], [-1.566, 5.299, 12.737], [2.272, 6.224, 13.028], [0.279, 1.929, 13.136], [3.158, 1.27, 13.508], [2.595, 11.395, 14.824], [4.685, 6.814, 15.319], [7.493, 11.298, 15.162], [3.691, 9.105, 15.014], [9.603, 6.78, 15.046], [5.026, 11.336, 15.166], [8.585, 9.117, 14.902], [7.115, 6.846, 15.221], [6.136, 9.161, 15.251], [3.697, 12.183, 17.136], [5.849, 7.717, 17.243], [1.268, 12.176, 17.227], [4.773, 9.937, 17.193], [3.368, 7.736, 17.153], [6.156, 12.242, 17.174], [2.342, 9.981, 16.966], [8.299, 7.755, 17.144], [7.24, 9.978, 17.222], [8.026, 6.316, 19.222], [6.978, 8.563, 19.222], [5.583, 6.316, 19.222], [5.93, 10.811, 19.222], [4.535, 8.563, 19.222], [3.14, 6.316, 19.222], [3.487, 10.811, 19.222], [2.093, 8.563, 19.222], [1.045, 10.811, 19.222], [2.324, 11.56, 21.278], [4.42, 7.065, 21.278], [7.209, 11.56, 21.278], [3.372, 9.313, 21.278], [9.305, 7.065, 21.278], [4.766, 11.56, 21.278], [8.257, 9.313, 21.278], [6.862, 7.065, 21.278], [5.814, 9.313, 21.278]]}, "structure_relaxed_by_DFT": {"cell_angstrom": [[7.328, 0.0, 0.0], [-3.144, 6.743, 0.0], [0.0, 0.0, 26.778]], "elements": ["O", "O", "O", "O", "Zr", "Zr", "Zr", "Zr", "O", "O", "O", "O", "O", "O", "O", "O", "Zr", "Zr", "Zr", "Zr", "O", "O", "O", "O", "O", "O", "O", "O", "Zr", "Zr", "Zr", "Zr", "O", "O", "O", "O", "Cu", "Cu", "Cu", "Cu", "Cu", "Cu", "Cu", "Cu", "Cu", "Cu", "Cu", "Cu", "Cu", "Cu", "Cu", "Cu", "Cu", "Cu", "Cu", "Cu", "Cu", "Cu", "Cu", "Cu", "Cu", "Cu", "Cu", "Cu", "Cu", "Cu", "Cu", "Cu", "Cu", "Cu", "Cu", "Cu"], "positions_angstrom": [[3.321, 3.567, 5.5], [-1.075, 2.902, 5.769], [1.007, 5.459, 5.839], [-2.502, 6.27, 6.024], [2.987, 5.273, 6.437], [-0.751, 4.881, 6.503], [4.346, 2.312, 6.693], [0.361, 1.599, 6.773], [5.783, 0.697, 7.093], [2.43, 1.574, 7.156], [4.626, 4.116, 7.619], [0.308, 3.471, 7.751], [-0.534, 5.826, 8.326], [2.45, 5.175, 8.499], [0.43, 0.945, 8.73], [4.364, 1.859, 8.908], [2.452, 0.882, 9.282], [5.877, 0.402, 9.359], [0.571, 4.445, 9.516], [4.021, 3.961, 9.642], [2.13, 2.988, 9.988], [-1.305, 3.943, 10.179], [0.863, 6.408, 10.37], [3.794, 5.743, 10.589], [6.219, 1.404, 11.112], [1.872, 0.756, 11.31], [4.04, 3.184, 11.716], [0.685, 4.156, 11.799], [-1.245, 3.197, 12.176], [2.14, 2.634, 12.205], [4.11, 6.71, 12.385], [0.275, 6.253, 12.406], [-1.588, 5.293, 12.713], [2.25, 6.291, 12.999], [0.257, 1.929, 13.114], [3.104, 1.246, 13.483], [2.6, 11.379, 14.868], [4.692, 6.814, 15.291], [7.497, 11.308, 15.137], [3.696, 9.102, 15.019], [9.604, 6.79, 15.029], [5.037, 11.344, 15.138], [8.593, 9.132, 14.961], [7.121, 6.843, 15.2], [6.14, 9.169, 15.219], [3.724, 12.185, 17.118], [5.863, 7.726, 17.201], [1.296, 12.166, 17.186], [4.796, 9.941, 17.168], [3.389, 7.721, 17.133], [6.182, 12.229, 17.152], [2.371, 9.964, 17.017], [8.315, 7.739, 17.116], [7.26, 9.966, 17.189], [8.043, 6.309, 19.185], [6.995, 8.557, 19.185], [5.601, 6.309, 19.185], [5.948, 10.805, 19.185], [4.553, 8.557, 19.185], [3.158, 6.309, 19.185], [3.505, 10.805, 19.185], [2.11, 8.557, 19.185], [1.062, 10.805, 19.185], [2.341, 11.554, 21.241], [4.437, 7.058, 21.241], [7.227, 11.554, 21.241], [3.389, 9.306, 21.241], [9.322, 7.058, 21.241], [4.784, 11.554, 21.241], [8.275, 9.306, 21.241], [6.88, 7.058, 21.241], [5.832, 9.306, 21.241]]}, "run_times": ["search of a film's placings with PET-MAD (72 atoms): 63 s on 16 vCPUs (AMD EPYC).", "r²SCAN+rVV10 relaxation of a slab, 5 runs (36 to 72 atoms): 52 to 960 s each on 16 vCPUs (Intel Xeon).", "r²SCAN+rVV10 levels of a slab (72 atoms): 83 s on 16 vCPUs (Intel Xeon)."]}